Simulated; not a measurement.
{"material": "TiN(001) on MoSi₂(110) (molybdenum disilicide structure)", "family": "metal films on silicides and a germanide", "design": {"metal": "TiN(001)", "substrate": "MoSi2(110)"}, "interface": "TiN(001) on MoSi₂(110) (molybdenum disilicide structure)", "metal_structure": "rock salt", "model": "A clean film on a clean face, at 0 K. It is strained to a common cell with at least six of its atoms to a layer, and never to a smaller one or a multiple of that, even where the two lattices match, so it usually meets the face at many different sites. The work of adhesion is the work to part them, or twice the metal's surface energy if that is less. The contact angle follows from it by the Young–Dupré equation.", "method": "r²SCAN+rVV10 with PAW at 450 eV, in the DFT code. The learned potential PET-MAD searched for the face's reconstruction and the film's placing, and DFT relaxed the lowest that it found, with the ceramic's lower half held and the film's outer layers rigid. There is no dipole correction. Each material's crystal and surface energy, and an insulator's band edges, were calculated once beforehand, and aren't among this design's timed runs.", "check_against_measurements": {"summary": "No measurement of wetting was found for these crystals, so the values are unchecked. On insulating oxides and halides, the same method's changes were 0.73 J/m² off, against 0.84 for predicting none.", "properties": {}}, "known_limit": "The work to part is the strained film's, while the metal's surface energy is the unstrained one. The contact angle, the cap on the work of adhesion and any interface energy therefore mix the two, and may be biased where the strain changes the film's area by over 5%, as it does in this cell. The size of that bias wasn't calculated.", "warnings": ["The film is perfectly ordered, and none of its elements is let gather at a face. Its contact angle is only formal."], "work_of_adhesion_J_per_m2": 2.11, "work_to_part_J_per_m2": 2.11, "work_to_part_before_sides_relax_J_per_m2": 2.99, "work_to_part_by_PET_MAD_J_per_m2": 1.43, "given_back_as_sides_relax_J_per_m2": {"film": 0.34, "ceramic": 0.54}, "contact_angle_degrees": 79, "metal_surface_energy_J_per_m2": 1.78, "ceramic_surface_energy_mean_of_both_faces_J_per_m2": 2.56, "first_layer_above_highest_ceramic_atom_angstrom": 1.9, "first_layer_to_nearest_ceramic_atom": {"N–Mo": {"least_angstrom": 2.14, "mean_angstrom": 3.05, "film_atoms": 9, "film_atoms_near_the_least": 2, "near_means_within_angstrom": 0.35}, "N–Si": {"least_angstrom": 1.88, "mean_angstrom": 2.64, "film_atoms": 9, "film_atoms_near_the_least": 3, "near_means_within_angstrom": 0.35}, "Ti–Mo": {"least_angstrom": 2.6, "mean_angstrom": 2.97, "film_atoms": 9, "film_atoms_near_the_least": 4, "near_means_within_angstrom": 0.35}, "Ti–Si": {"least_angstrom": 2.56, "mean_angstrom": 2.71, "film_atoms": 9, "film_atoms_near_the_least": 8, "near_means_within_angstrom": 0.35}}, "in_the_top_angstrom_of_a_cell_of_the_bare_face": "2 Si and 1 Mo", "area_angstrom2": 88.3, "film_principal_strains": [0.0681, 0.0289], "angle_as_laid_between_film_shortest_in_plane_bond_and_face_shortest_repeat_degrees": 0.0, "k_mesh": [6, 2, 1], "crystals": ["MoSi₂ is indexed in I4/mmm, with a = 3.197 Å, c = 7.811 Å, as DFT relaxed it. It started from the Crystallography Open Database's entry 1010282, which PET-MAD relaxed first."], "structure_relaxed_by_PET_MAD": {"cell_angstrom": [[4.513, 0.0, 0.0], [2.215, 19.564, 0.0], [0.0, 0.0, 26.518]], "elements": ["Mo", "Mo", "Mo", "Mo", "Mo", "Si", "Si", "Si", "Si", "Si", "Si", "Si", "Si", "Si", "Si", "Mo", "Mo", "Mo", "Mo", "Mo", "Si", "Si", "Si", "Si", "Si", "Si", "Si", "Si", "Si", "Si", "Mo", "Mo", "Mo", "Mo", "Mo", "Si", "Si", "Si", "Si", "Si", "Si", "Si", "Si", "Si", "Si", "Mo", "Mo", "Mo", "Mo", "Mo", "Si", "Si", "Si", "Si", "Si", "Si", "Si", "Si", "Si", "Si", "Ti", "Ti", "Ti", "Ti", "Ti", "Ti", "Ti", "Ti", "Ti", "N", "N", "N", "N", "N", "N", "N", "N", "N", "Ti", "Ti", "Ti", "Ti", "Ti", "Ti", "Ti", "Ti", "Ti", "N", "N", "N", "N", "N", "N", "N", "N", "N", "Ti", "Ti", "Ti", "Ti", "Ti", "Ti", "Ti", "Ti", "Ti", "N", "N", "N", "N", "N", "N", "N", "N", "N", "Ti", "Ti", "Ti", "Ti", "Ti", "Ti", "Ti", "Ti", "Ti", "N", "N", "N", "N", "N", "N", "N", "N", "N"], "positions_angstrom": [[5.614, 13.694, 5.577], [3.349, 17.607, 5.577], [3.382, 1.956, 5.577], [1.118, 5.869, 5.577], [3.366, 9.782, 5.577], [3.369, 15.008, 5.5], [5.617, 18.92, 5.5], [1.137, 3.269, 5.5], [3.385, 7.182, 5.5], [5.633, 11.095, 5.5], [3.344, 12.383, 5.5], [5.592, 16.296, 5.5], [1.112, 0.644, 5.5], [3.36, 4.557, 5.5], [1.095, 8.47, 5.5], [2.232, 11.738, 7.746], [4.48, 15.651, 7.746], [0.0, 0.0, 7.746], [2.248, 3.913, 7.746], [4.496, 7.826, 7.746], [4.498, 13.05, 7.746], [2.234, 16.963, 7.746], [2.266, 1.312, 7.746], [4.515, 5.224, 7.746], [2.25, 9.137, 7.746], [2.213, 14.339, 7.746], [4.461, 18.252, 7.746], [4.494, 2.601, 7.746], [2.23, 6.514, 7.746], [4.478, 10.427, 7.746], [5.634, 13.666, 9.968], [3.321, 17.625, 9.981], [3.386, 1.933, 10.017], [1.094, 5.88, 9.989], [3.357, 9.799, 10.021], [3.349, 14.977, 9.93], [5.6, 18.894, 10.123], [1.136, 3.291, 9.97], [3.363, 7.164, 10.088], [5.647, 11.129, 9.999], [3.357, 12.415, 10.111], [5.599, 16.317, 9.935], [1.101, 0.603, 10.024], [3.352, 4.604, 9.999], [1.07, 8.438, 9.999], [2.198, 11.656, 12.473], [4.473, 15.612, 12.013], [2.233, 19.616, 12.507], [2.242, 3.921, 12.151], [4.499, 7.908, 12.332], [4.51, 13.265, 12.887], [2.22, 16.91, 12.133], [2.253, 1.274, 12.135], [4.522, 5.294, 12.221], [2.226, 9.072, 12.073], [2.214, 14.344, 12.159], [4.433, 17.932, 12.896], [4.503, 2.681, 12.109], [2.207, 6.508, 12.845], [4.477, 10.545, 12.097], [2.209, 4.573, 14.86], [4.473, 2.51, 14.76], [2.246, 0.39, 14.701], [2.22, 8.983, 14.67], [4.487, 6.671, 14.807], [2.208, 13.415, 14.827], [4.462, 11.123, 14.692], [2.216, 17.628, 14.818], [4.472, 15.518, 14.724], [2.223, 2.491, 14.78], [-0.009, 0.279, 14.694], [4.488, 17.706, 14.772], [2.243, 6.712, 14.746], [4.47, 4.628, 14.881], [2.213, 11.212, 14.677], [4.485, 8.885, 14.638], [2.213, 15.516, 14.887], [4.451, 13.349, 14.768], [4.482, 4.615, 16.886], [2.235, 2.437, 16.851], [-0.016, 0.293, 16.791], [4.474, 8.97, 16.771], [2.226, 6.818, 16.847], [4.465, 13.313, 16.845], [2.214, 11.13, 16.776], [4.466, 17.698, 16.84], [2.211, 15.511, 16.871], [2.227, 4.621, 16.855], [4.488, 2.447, 16.81], [2.245, 0.291, 16.791], [2.223, 8.971, 16.75], [4.486, 6.803, 16.831], [2.21, 13.319, 16.834], [4.471, 11.135, 16.764], [2.213, 17.686, 16.829], [4.469, 15.509, 16.819], [2.233, 4.629, 18.906], [4.494, 2.455, 18.906], [2.242, 0.281, 18.906], [2.224, 8.976, 18.906], [4.485, 6.803, 18.906], [2.215, 13.324, 18.906], [4.476, 11.15, 18.906], [2.206, 17.672, 18.906], [4.467, 15.498, 18.906], [2.238, 2.455, 18.906], [-0.014, 0.281, 18.906], [4.462, 17.672, 18.906], [2.229, 6.803, 18.906], [4.49, 4.629, 18.906], [2.22, 11.15, 18.906], [4.48, 8.976, 18.906], [2.21, 15.498, 18.906], [4.471, 13.324, 18.906], [4.49, 4.629, 21.018], [2.238, 2.455, 21.018], [-0.014, 0.281, 21.018], [4.48, 8.976, 21.018], [2.229, 6.803, 21.018], [4.471, 13.324, 21.018], [2.22, 11.15, 21.018], [4.462, 17.672, 21.018], [2.21, 15.498, 21.018], [2.233, 4.629, 21.018], [4.494, 2.455, 21.018], [2.242, 0.281, 21.018], [2.224, 8.976, 21.018], [4.485, 6.803, 21.018], [2.215, 13.324, 21.018], [4.476, 11.15, 21.018], [2.206, 17.672, 21.018], [4.467, 15.498, 21.018]]}, "structure_relaxed_by_DFT": {"cell_angstrom": [[4.513, 0.0, 0.0], [2.215, 19.564, 0.0], [0.0, 0.0, 26.518]], "elements": ["Mo", "Mo", "Mo", "Mo", "Mo", "Si", "Si", "Si", "Si", "Si", "Si", "Si", "Si", "Si", "Si", "Mo", "Mo", "Mo", "Mo", "Mo", "Si", "Si", "Si", "Si", "Si", "Si", "Si", "Si", "Si", "Si", "Mo", "Mo", "Mo", "Mo", "Mo", "Si", "Si", "Si", "Si", "Si", "Si", "Si", "Si", "Si", "Si", "Mo", "Mo", "Mo", "Mo", "Mo", "Si", "Si", "Si", "Si", "Si", "Si", "Si", "Si", "Si", "Si", "Ti", "Ti", "Ti", "Ti", "Ti", "Ti", "Ti", "Ti", "Ti", "N", "N", "N", "N", "N", "N", "N", "N", "N", "Ti", "Ti", "Ti", "Ti", "Ti", "Ti", "Ti", "Ti", "Ti", "N", "N", "N", "N", "N", "N", "N", "N", "N", "Ti", "Ti", "Ti", "Ti", "Ti", "Ti", "Ti", "Ti", "Ti", "N", "N", "N", "N", "N", "N", "N", "N", "N", "Ti", "Ti", "Ti", "Ti", "Ti", "Ti", "Ti", "Ti", "Ti", "N", "N", "N", "N", "N", "N", "N", "N", "N"], "positions_angstrom": [[5.614, 13.694, 5.577], [3.349, 17.607, 5.577], [3.382, 1.956, 5.577], [1.118, 5.869, 5.577], [3.366, 9.782, 5.577], [3.369, 15.008, 5.5], [5.617, 18.92, 5.5], [1.137, 3.269, 5.5], [3.385, 7.182, 5.5], [5.633, 11.095, 5.5], [3.344, 12.383, 5.5], [5.592, 16.296, 5.5], [1.112, 0.644, 5.5], [3.36, 4.557, 5.5], [1.095, 8.47, 5.5], [2.232, 11.738, 7.746], [4.48, 15.651, 7.746], [0.0, 0.0, 7.746], [2.248, 3.913, 7.746], [4.496, 7.826, 7.746], [4.498, 13.05, 7.746], [2.234, 16.963, 7.746], [2.266, 1.312, 7.746], [4.515, 5.224, 7.746], [2.25, 9.137, 7.746], [2.213, 14.339, 7.746], [4.461, 18.252, 7.746], [4.494, 2.601, 7.746], [2.23, 6.514, 7.746], [4.478, 10.427, 7.746], [5.632, 13.644, 9.989], [3.325, 17.638, 9.995], [3.396, 1.925, 10.019], [1.1, 5.879, 9.961], [3.357, 9.793, 10.019], [3.35, 14.96, 9.952], [5.606, 18.911, 10.1], [1.138, 3.282, 9.969], [3.37, 7.151, 10.049], [5.64, 11.113, 10.02], [3.353, 12.388, 10.088], [5.598, 16.327, 9.953], [1.116, 0.611, 10.054], [3.364, 4.603, 10.0], [1.084, 8.43, 9.984], [2.219, 11.602, 12.493], [4.473, 15.617, 12.014], [2.227, 19.638, 12.525], [2.26, 3.939, 12.132], [4.509, 7.856, 12.258], [4.49, 13.242, 12.784], [2.219, 16.899, 12.165], [2.245, 1.355, 12.195], [4.548, 5.272, 12.246], [2.234, 9.009, 12.08], [2.214, 14.349, 12.194], [4.46, 17.972, 12.793], [4.521, 2.726, 12.125], [2.228, 6.512, 12.793], [4.499, 10.44, 12.134], [2.197, 4.558, 14.755], [4.454, 2.499, 14.686], [2.24, 0.356, 14.626], [2.249, 9.084, 14.642], [4.495, 6.722, 14.763], [2.207, 13.438, 14.776], [4.481, 11.206, 14.624], [2.227, 17.616, 14.769], [4.495, 15.519, 14.616], [2.218, 2.45, 14.718], [-0.008, 0.268, 14.656], [4.508, 17.712, 14.689], [2.255, 6.741, 14.664], [4.473, 4.642, 14.792], [2.222, 11.233, 14.647], [4.499, 8.951, 14.63], [2.21, 15.532, 14.815], [4.443, 13.376, 14.685], [4.476, 4.62, 16.805], [2.237, 2.424, 16.783], [-0.014, 0.308, 16.72], [4.488, 9.015, 16.716], [2.237, 6.834, 16.775], [4.466, 13.334, 16.784], [2.223, 11.142, 16.729], [4.474, 17.705, 16.772], [2.22, 15.529, 16.791], [2.229, 4.629, 16.766], [4.484, 2.457, 16.739], [2.244, 0.299, 16.734], [2.231, 8.992, 16.701], [4.49, 6.818, 16.766], [2.212, 13.338, 16.771], [4.481, 11.161, 16.717], [2.219, 17.697, 16.765], [4.471, 15.524, 16.747], [2.235, 4.644, 18.835], [4.496, 2.47, 18.835], [2.244, 0.296, 18.835], [2.226, 8.991, 18.835], [4.487, 6.817, 18.835], [2.217, 13.339, 18.835], [4.478, 11.165, 18.835], [2.208, 17.686, 18.835], [4.468, 15.512, 18.835], [2.24, 2.47, 18.835], [-0.012, 0.296, 18.835], [4.464, 17.686, 18.835], [2.23, 6.817, 18.835], [4.491, 4.644, 18.835], [2.221, 11.165, 18.835], [4.482, 8.991, 18.835], [2.212, 15.512, 18.835], [4.473, 13.339, 18.835], [4.491, 4.644, 20.948], [2.24, 2.47, 20.948], [-0.012, 0.296, 20.948], [4.482, 8.991, 20.948], [2.23, 6.817, 20.948], [4.473, 13.339, 20.948], [2.221, 11.165, 20.948], [4.464, 17.686, 20.948], [2.212, 15.512, 20.948], [2.235, 4.644, 20.948], [4.496, 2.47, 20.948], [2.244, 0.296, 20.948], [2.226, 8.991, 20.948], [4.487, 6.817, 20.948], [2.217, 13.339, 20.948], [4.478, 11.165, 20.948], [2.208, 17.686, 20.948], [4.468, 15.512, 20.948]]}, "notes_on_the_results": {"warnings": ["The ceramic's top, from which the height is taken, is at its highest Si, and 0.53 Å above the bare face's. Of the atoms in its outer 1 Å, 3 of 10 Si have risen by 0.52 to 0.53 Å, 2 of 5 Mo have risen by 0.32 to 0.35 Å, 3 of 10 Si have sunk by 0.13 to 0.18 Å and 1 of 5 Mo has sunk by 0.16 Å. The rest have kept their heights within 0.1 Å."]}, "run_times": ["search of a film's placings with PET-MAD (132 atoms): 82 s on 16 vCPUs (AMD EPYC).", "r²SCAN+rVV10 relaxation of a slab, 5 runs (60 to 132 atoms): 94 to 656 s each on 16 vCPUs (AMD EPYC, Intel Xeon)."]}